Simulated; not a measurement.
{"film": "amorphous In–Ga–Zn oxide (In:Ga:Zn = 3:1:2)", "defect": "two H in an oxygen vacancy", "method": "Plane-wave PAW DFT in VASP 6.6.1, with the potentials In_d, Ga_d_GW, Zn, O and H, at 450 eV, in a periodic amorphous cell of about 72 metal atoms, made self-consistent at the one k-point (¼, ¼, ¼). Each run begins with a rough one in PBEsol, which in a charged cell gives a BRMIX warning, as it starts from neutral atoms. Every run is a single point at a structure that r²SCAN relaxed in our DFT code, in a cell that a learned potential had quenched. A defect's structure is a minimum from a search about one site. It needn't be the lowest there, nor its charge the stable one. The cell has one defect for about 100 O, and a uniform background cancels any charge. Its O are matched to the perfect film's by the least movement, which also names any vacant site, and a distance from the defect is from the nearest of that site and its H. r²SCAN and LAK are meta-GGAs, and HSE06 is a screened hybrid. A quadrupole coupling, as NMR sees it, is C_Q = eQV_zz/h, where V_zz is the largest principal value in size of the electric field gradient at the nucleus, with the atoms at rest and no spin. η is that tensor's asymmetry, from 0 to 1, and near 1 the sign of C_Q means little. Q is 2.85783 for ²H, −25.58 for ¹⁷O, 772 for ¹¹⁵In, 107 for ⁷¹Ga and 122 for ⁶⁷Zn, in mb (Pyykkö, Mol. Phys. 116, 1328, 2018), the last good to 8%. The cores are frozen, so their polarisation is left out. The atoms described are any H, any hydroxyl's O, the nearest metal to any H on metal and, where electrons are trapped, the nearby metal or pair of metals whose spheres gain most s electrons in r²SCAN. Beside an H, those must also match the metals that hold the electrons in our DFT code. If that leaves no O or no metal, the most changed one is added, which is that within 4 Å whose 1s level the defect moves most, up or down. In, Ga and Zn count as bonded to O within 2.65, 2.35 and 2.5 Å, and to H within 2.45, 2.2 and 2.25, and H to O within 1.3.", "film's_making": "The film is modelled by 7 cubic, periodic and stoichiometric cells of 168 atoms, with no surface and no hydrogen of their own. A learned potential cooled each from a melt, at 10 K/ps from 1,900 to 700 K, at no pressure. 1 more of this film's cells was dropped for beginning to crystallise. r²SCAN relaxed the cells to zero pressure, though a cube keeps a shear stress of about 1 GPa, and aged them: it put a vacancy (neutral, and +2) or a proton at each O, or a hydride beside each metal atom, relaxed, undid that and relaxed again, and kept any form that was over 0.04 eV lower with no O–O or metal–metal bond. A wider search can still find lower ones. A sputtered or ALD film isn't made so, and its structure may differ.", "known_errors": "Against PySCF's r²SCAN with all electrons in 11 small molecules, the gradients at In, Ga and Zn were on average 10 to 12% too small with the usual potentials, and 2 to 4% with semicore ones, which free the next s and p shells. With either they were about 4% too small at O, and 3% too large at H. In four cells of amorphous InGaZnO₄, semicore potentials raised In's by 10%, Ga's by 9% and Zn's by 4%. No value here is corrected for that. In five defects' cells with the usual potentials, a cutoff of 600 eV or four k-points moved an element's in r²SCAN by under 1% on average. No larger cell was tried, and no second code has repeated a film.", "lab_check": "Against seven measured couplings of Zn, Ga and O in crystalline oxides and hydroxides, r²SCAN's median miss was 20%, which misses our bar of 15%, LAK's 20% and HSE06's 18%. r²SCAN's were 20 to 26% too small at three Ga, 43% at the one Zn, and up to 17% too large at three O. With semicore potentials, which we tried afterwards, its median miss was 18%. We found none at In or H, or in a film.", "series": "Quadrupole couplings: pairs of H in oxygen vacancies in amorphous In–Ga–Zn oxide (In:Ga:Zn = 3:1:2)", "cell": {"name": "cell 1, site 154", "atoms_with_no_defect": "In36 Ga12 Zn24 O96", "side_Å": 12.97, "film's_density_g/cm³": 6.19}, "charge": "+2", "hydrogen_is": "one H on metal and a hydroxyl", "metals_about_the_vacant_site_in_the_perfect_film": "InGaZn2", "atoms_within_4_Å_of_the_defect_or_described_below,_by_their_numbers_in_this_cell,_xyz_in_Å": "the vacant site: 0.41 -0.29 -0.33; H 167: 0.00 0.00 0.00; H 168: -2.17 1.15 -1.58; O 105: -1.50 1.02 -2.35; O 109: -3.16 1.58 -0.49; Zn 68: 0.11 1.15 -1.24; Zn 52: -1.15 -1.41 0.62; Ga 41: 1.59 0.27 1.19; O 96: 2.29 -1.15 0.14; Zn 50: -4.51 1.36 -1.92; In 24: -2.40 3.56 -0.62; In 4: -2.11 -0.82 -3.29; O 74: 0.39 1.30 2.31; O 165: -3.07 3.48 -2.60; O 157: -4.08 -0.63 -2.49; O 128: -0.33 2.95 -0.52; In 7: -1.86 2.63 -4.02; O 161: 2.51 1.67 0.31; O 89: 1.69 1.45 -2.37; In 17: 2.60 -1.66 -1.91; O 83: -2.18 -1.85 -1.01; O 160: -2.21 -0.52 2.01; Zn 59: -3.69 0.58 1.03; O 76: -0.24 -3.05 0.86; O 112: -0.30 -1.78 -3.19; Ga 47: 3.24 1.34 -1.34; O 110: 1.44 -3.33 -1.52; O 133: -1.90 0.78 -5.02; Ga 43: -4.04 -1.71 -0.95; Zn 49: 0.05 3.16 1.53; In 10: -0.76 -3.33 -1.81; O 144: 2.47 -0.45 2.69; Zn 54: 1.55 -3.70 0.41; O 106: -0.01 3.43 -3.52; In 32: -1.30 0.55 3.52; O 73: -5.41 1.80 -3.62; Ga 45: 0.31 4.21 -1.83; O 98: 4.15 -0.23 -1.72", "about_this_form": ["The film doesn't go back once this defect is undone, so its changes include a lasting rearrangement."], "nuclei": [{"nucleus": "²H of atom 167", "is": "an H on metal", "neighbours_(and_how_many_O_each_metal_has)": "Zn at 1.70 Å (3 O), Zn at 1.92 Å (3 O), Ga at 2.00 Å (4 O); nearest O at 2.57 and 2.68 Å", "C_Q_MHz": {"r²SCAN": 0.043, "LAK": 0.044, "HSE06": 0.045}, "η": {"r²SCAN": 0.87, "LAK": 0.88, "HSE06": 0.89}}, {"nucleus": "²H of atom 168", "is": "a hydroxyl's H", "neighbours_(and_how_many_O_each_metal_has)": "nearest O at 1.024 and 1.54 Å; its O has Zn at 1.97 Å (3 O), In at 2.15 Å (6 O), In at 2.35 Å (5 O)", "C_Q_MHz": {"r²SCAN": 0.14, "LAK": 0.136, "HSE06": 0.14}, "η": {"r²SCAN": 0.06, "LAK": 0.07, "HSE06": 0.07}}, {"nucleus": "¹⁷O of atom 105", "is": "a hydroxyl's O", "neighbours_(and_how_many_O_each_metal_has)": "Zn at 1.97 Å (3 O), In at 2.15 Å (6 O), In at 2.35 Å (5 O); H at 1.024 Å", "from_the_defect_Å": 1.02, "in_the_perfect_film": "Zn at 1.89 Å (4 O), In at 2.06 Å (6 O), In at 2.11 Å (5 O)", "moved_from_there_Å": 0.39, "in_the_perfect_film_in_r²SCAN": {"C_Q_MHz": 3.38, "η": 0.33}, "C_Q_MHz": {"r²SCAN": -3.1, "LAK": -3.5, "HSE06": -3.06}, "η": {"r²SCAN": 0.6, "LAK": 0.5, "HSE06": 0.61}}, {"nucleus": "⁶⁷Zn of atom 68", "is": "the nearest metal to an H on metal", "neighbours": "O at 1.96, 1.97 and 1.99 Å; H at 1.70 Å; nearest metal Ga at 2.98 Å", "from_the_defect_Å": 1.7, "in_the_perfect_film": "O at 1.89, 1.94, 1.96 and 2.02 Å; nearest metal Zn at 2.90 Å", "moved_from_there_Å": 0.99, "in_the_perfect_film_in_r²SCAN": {"C_Q_MHz": 17.9, "η": 0.19}, "C_Q_MHz": {"r²SCAN": -5.4, "LAK": -5.4, "HSE06": -5.6}, "η": {"r²SCAN": 0.49, "LAK": 0.58, "HSE06": 0.62}}], "other_atoms_within_4_Å": {"columns": "the atom (and its neighbours), its distance from the defect in Å, C_Q in MHz in the perfect film in r²SCAN, the same here in r²SCAN, LAK and HSE06, and η here in r²SCAN", "rows": ["O 109 (InZn2, was InZn3) 1.54 0.46 3.42 3.11 3.57 0.15", "Zn 52 (3 O and 1 H, was 4 O) 1.92 -13.6 26.5 26.8 26.9 0.55", "Ga 41 (4 O and 1 H, was 5 O) 2.00 -18.5 21.5 21.7 22.3 0.50", "O 96 (In2Ga, was InGaZn2) 2.12 -2.54 5.13 4.90 5.33 0.53", "Zn 50 (4 O) 2.37 -17.7 -22.2 -22.6 -23.2 0.56", "In 24 (5 O) 2.61 -270 -243 -240 -258 0.13", "In 4 (6 O) 2.61 261 290 289 303 0.60", "O 74 (InGaZn2) 2.68 2.04 2.65 2.49 2.77 0.62", "O 165 (In2Zn, was In2Zn2) 2.70 -1.07 4.01 3.70 4.26 0.66", "O 157 (InGaZn2, was InGaZn) 2.77 2.80 -2.45 -2.40 -2.52 0.55", "O 128 (InGaZn2) 2.79 -3.09 -2.73 -2.72 -2.74 0.81", "In 7 (5 O) 2.87 -220 176 173 185 0.75", "O 161 (InGa2) 2.94 6.38 5.53 5.19 5.75 0.53", "O 89 (Ga2Zn, was InGa2) 2.97 6.12 5.06 4.74 5.24 0.58", "In 17 (5 O) 3.03 221 393 388 412 0.46", "O 83 (In2GaZn) 3.03 3.54 3.73 3.52 3.84 0.81", "O 160 (In2Zn2) 3.04 1.71 -1.36 -1.21 -1.44 0.70", "Zn 59 (4 O) 3.08 29.2 24.9 25.4 25.2 0.52", "O 76 (InZn2) 3.08 4.50 4.68 4.41 4.87 0.88", "O 112 (In2Zn, was In3Zn) 3.31 -1.84 4.06 3.68 4.32 0.20", "Ga 47 (4 O) 3.42 -11.0 -14.2 -14.2 -14.8 0.59", "O 110 (In2Zn2) 3.42 2.29 -1.84 -1.69 -2.01 0.41", "O 133 (In4) 3.47 2.96 2.42 2.23 2.54 0.18", "Ga 43 (4 O) 3.48 -16.3 23.1 23.1 23.9 0.31", "Zn 49 (4 O) 3.52 16.2 20.4 20.7 20.9 0.63", "In 10 (6 O) 3.58 209 306 304 322 0.91", "O 144 (In3Ga) 3.66 -2.95 -2.55 -2.47 -2.62 0.76", "Zn 54 (4 O) 3.67 -17.7 18.6 18.8 -19.2 0.99", "O 106 (InGa2) 3.69 5.40 5.14 4.77 5.34 0.25", "In 32 (5 O, was 6 O) 3.79 -151 196 194 206 0.99", "O 73 (In2Zn, was In3) 3.88 4.75 4.44 4.07 4.73 0.82", "Ga 45 (4 O) 3.94 -16.9 -18.4 -18.4 -19.2 0.72", "O 98 (In2GaZn, was InGaZn) 3.99 3.08 4.28 3.97 4.50 0.37"]}, "run_times": ["r²SCAN ground state, with core levels and field gradients, in VASP, 2 runs (168 to 169 atoms): 529 to 599 s each on 16 vCPUs (AMD EPYC).", "LAK ground state, with core levels and field gradients, in VASP (169 atoms): 852 s on 16 vCPUs (AMD EPYC).", "HSE06 ground state, with core levels and field gradients, in VASP (169 atoms): 2,690 s on 16 vCPUs (Intel Xeon)."]}